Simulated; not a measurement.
{"formula": "In3AsS3", "space_group": "Cm", "property": "band gap under pressure", "method": {"name": "r²SCAN+rVV10, from cells of slightly less and more volume with the shape and atoms relaxed, at 0 K", "program": "dft", "known_error": "In our tests of r²SCAN on nine mostly stiff crystals without moments, the gap's dE/d ln V was on average 1.0 eV from the measured one and its dE/dP 7 meV per GPa, though a soft crystal's error per GPa can be many times that."}, "caution": "The crystal's structure or ground state is in some doubt; see the notes after the results.", "structure": {"cell": {"a": 13.635, "b": 4.058, "c": 7.06, "beta": 101.59}, "sites": [["In", "2a", 0, 0, 0], ["In", "2a", 0.2192, 0, 0.7627], ["In", "2a", 0.4801, 0, 0.4857], ["As", "2a", 0.4142, 0, 0.8036], ["S", "2a", 0.1797, 0, 0.0798], ["S", "2a", 0.6669, 0, 0.5459], ["S", "2a", 0.917, 0, 0.2902]], "relaxed_in": "r²SCAN+rVV10", "starting_structure": "a calculated one, made by putting other elements into a structure from the Materials Project or the Crystallography Open Database and relaxing it with the learned potential PET-OMat"}, "values": {"gap_slope_with_pressure_meV_per_GPa": 89.4, "gap_slope_with_log_volume_eV": -2.76, "least_direct_gap_slope_with_log_volume_eV": -1.94, "hydrostatic_bulk_modulus_GPa": 30.9}, "ground_state": {"method": "r²SCAN+rVV10", "program": "dft", "energy_above_hull_meV_per_atom": 73, "band_gap_eV": 0.74, "magnetic_order": "none"}, "notes_on_the_results": {"notes": ["With 2% less and more volume (steps of 0.02 in ln V), and the shape and atoms relaxed, the pressure changes by +0.65 and −0.59 GPa, which is a bulk modulus of 30.9 GPa. Each 1% of volume changes a by 0.32%, b by 0.20% and c by 0.38%, and the angles too.", "The r²SCAN+rVV10 gap changes by +54 meV when squeezed and by −56 meV when stretched, so dE/d ln V is −2.76 eV and dE/dP is 89.4 meV per GPa.", "The least direct gap changes by +36 meV when squeezed and by −42 meV when stretched, so its dE/d ln V is −1.94 eV and its dE/dP is 62.8 meV per GPa.", "The remaining notes are on the crystal's structure and ground state.", "At its size, the gap in r²SCAN+rVV10 is typically 20 to 40% too narrow, by our tests, and can be under half the real one."]}, "run_times": {"this_property": ["r²SCAN+rVV10 relaxation in a fixed cell, 7 runs (7 atoms, 225 k-points): from 15 s (3 steps) to 31 s (5 steps) on 16 vCPUs (AMD EPYC), summing to 2.7 min.", "r²SCAN+rVV10 single point with band energies, 3 runs (7 atoms, 128 k-points): from 23 s (bands at 57 k-points) to 33 s (bands at 54 k-points) on 4 vCPUs (AMD EPYC), summing to 79 s.", "Together these used 48 vCPU-minutes."]}}